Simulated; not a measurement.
{"formula": "Pd2ZrGa", "space_group": "Fm-3m", "property": "electron–phonon coupling and superconductivity", "method": {"name": "An attempt at harmonic phonons and their coupling to the electrons by linear response in r²SCAN, without spin–orbit coupling", "program": "dft", "known_error": "In our tests, several metals that have been made had an imaginary phonon in PBEsol, and of the 48 that didn't, three had one in r²SCAN."}, "structure": {"cell": {"a": 6.411}, "sites": [["Pd", "8c", 0.25, 0.25, 0.25], ["Zr", "4a", 0, 0, 0], ["Ga", "4b", 0.5, 0.5, 0.5]], "relaxed_in": "r²SCAN", "starting_structure": "a calculated one from the Materials Cloud three-dimensional crystals database, as copied in the data set Massive Atomic Diversity"}, "values": {"electron_phonon_coupling_lambda": null, "superconducting_temperature_K": null}, "ground_state": {"method": "r²SCAN", "program": "dft", "energy_above_hull_meV_per_atom": 52, "magnetic_order": "none"}, "notes_on_the_results": {"notes": ["No value is given. In r²SCAN it has an imaginary harmonic phonon, of 5.7i meV at q = (0.67, 0.67, 0) in the reciprocal axes of the cell that is given. The crystal may distort, or be held by its atoms' own motion, or the functional may be wrong. In that phonon, Pd has 69% of the atoms' mean square displacement, Zr 21% and Ga 11%. Of the mean square motion between Pd and its nearest neighbours (Zr and Ga), 4% is along the bonds and the rest across them.", "The remaining notes are on the crystal's structure and ground state.", "Another structure of this formula, one from Alexandria in space group P6_3/mmc, lies 37 meV per atom below the crystal."]}, "run_times": {"this_property": ["r²SCAN single point (4 atoms, 5×5×5 k-mesh): 4 s on 4 vCPUs (AMD EPYC).", "r²SCAN relaxation, 2 runs (4 atoms, 2 steps): 6 s (8×8×8 k-mesh) and 11 s (15×15×15 k-mesh) on 4 vCPUs (AMD EPYC).", "r²SCAN DFPT electron–phonon coupling with its ground state, Boltzmann resistivity and Eliashberg equations, stopped early after an imaginary phonon (4 atoms, 9×9×9 k-mesh, 3×3×3 q-mesh): 50 s on 16 vCPUs (AMD EPYC).", "Together these used 15 vCPU-minutes."]}}